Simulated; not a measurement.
{"formula": "V6WMn2", "space_group": "C2/m", "property": "magnetic ground state among collinear orders", "method": {"name": "r²SCAN", "program": "dft", "known_error": "On metals of V to Ni other than oxides and halides in our tests, it told rightly whether a magnet has a net moment or is an antiferromagnet in 82 of 96, made strong magnets' net moments 14% too large on average, and gave moments to 13 of 22 that have no magnetic order. Its competing phases and elements may have used any of our builds. Put on one zero, their energies agreed within 0.13 meV per atom in nine of ten, but about one magnetic run in fifty ended in another state."}, "notes": ["The values leave out spin–orbit coupling."], "values": {"magnetic_order": "none", "kind_of_order_is_decided_in_this_method": true, "net_moment_μB_per_formula_unit": 0.0}, "structure": {"cell": {"a": 9.366, "b": 2.932, "c": 8.872, "beta": 108.86}, "sites": [["V", "4i", 0.0061, 0, 0.3325], ["V", "4i", 0.3291, 0, 0.1158], ["V", "4i", 0.3311, 0, 0.4398], ["W", "2a", 0, 0, 0], ["Mn", "4i", 0.3311, 0, 0.7746]], "relaxed_in": "r²SCAN", "starting_structure": "a calculated one from the Alexandria database"}, "ground_state": {"method": "r²SCAN", "program": "dft", "energy_above_hull_meV_per_atom": 63}, "notes_on_the_results": {"notes": ["No lower state came from starting with parallel or opposed spins."]}}